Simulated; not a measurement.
{"formula": "MgH2", "space_group": "Pbcn", "property": "refractive index and optical absorption", "method": {"name": "r²SCAN by independent particles, moved to HSE06's gap, without excitons, local fields, phonons or spin–orbit coupling", "program": "dft", "known_error": "In our tests on 54 crystals with direct gaps over 1.2 eV, it missed the refractive index measured below the gap by 3% on average, while Abbe numbers were about a quarter too high, and absorption near the edge was often only half the measured."}, "notes": ["The remaining notes are on the crystal's structure and ground state.", "The gap in r²SCAN is typically 20 to 30% too narrow, by our tests."], "structure": {"cell": {"a": 4.474, "b": 5.402, "c": 4.903}, "sites": [["Mg", "4c", 0, 0.1658, 0.25], ["H", "8d", 0.2281, 0.1099, 0.5804]], "relaxed_in": "r²SCAN", "starting_structure": "a calculated one from the Materials Project"}, "values": {"refractive_index_at_long_wavelengths": 1.87, "electronic_permittivity": 3.5, "refractive_index_at_589_nm": 1.92, "refractive_index_at_589_nm_by_polarisation": {"along a": 1.91, "along b": 1.93, "along c": 1.93}, "birefringence_at_long_wavelengths": 0.017, "birefringence_at_589_nm": 0.019, "abbe_number": 25, "onset_of_direct_absorption_at_1_per_μm_eV": 5.48, "onset_above_band_gap_eV": 0.75, "onset_of_direct_absorption_at_10_per_μm_eV": 5.93, "direct_absorption_at_589_nm_per_μm": 0, "efficiency_of_an_ideal_solar_cell_0.5_μm_thick_by_direct_absorption_percent": 0.0}, "measured": ["Measured on MgH2 (alpha, rutile type, P42/mnm): refractive index 1.95 (at 589.3 nm, in the basal plane, optical measurement).", "Measured on MgH2 (alpha, rutile type, P42/mnm): refractive index 1.96 (at 589.3 nm, along c, optical measurement)."], "ground_state": {"method": "r²SCAN", "program": "dft", "energy_above_hull_meV_per_atom": 0, "magnetic_order": "none"}, "notes_on_the_results": {"notes": ["Every transition is moved up by 0.45 eV, which makes the least direct gap 4.88 eV, as in HSE06. The band gap in HSE06 is 4.73 eV, and without phonons nothing is absorbed between the two.", "The transition across r²SCAN's least direct gap, at Γ, is forbidden or nearly so: its Kane energy 2|p|²/m is under 0.01 eV. The first transition at that point whose mean Kane energy is 1 eV or more lies 1.86 eV higher.", "Direct absorption that is under 1 per μm, but can still matter in a thick piece, begins at the least direct gap of 4.88 eV.", "Some polarisation reaches 1 per μm at 5.36 eV, and at 5.85 eV all of them do, a spread of 0.49 eV. By axis, it is first reached at 5.36 eV along a, 5.85 eV along b and 5.50 eV along c.", "Up to 12 eV, the mean ε₂, smoothed, has a peak of 11 at 7.1 eV.", "The onsets share the error of HSE06's gap. In our tests on crystals other than halides to which it gave 4 to 6 eV, HSE06 missed 14 measured band gaps by 0.4 eV on average, nearly always too narrow, and 28 edges of absorption by as much, either way."]}, "run_times": {"this_property": ["HSE06 single point with band energies (12 atoms, 54 k-points, bands at 6 k-points): 5 s on 16 vCPUs (AMD EPYC).", "r²SCAN single point with independent-particle optics, 2 runs (12 atoms, 150 k-points): 7 s (1 k-point for the optics, 19 empty bands) and 91 s (30 empty bands) on 4 vCPUs (AMD EPYC).", "Together these used 7.9 vCPU-minutes."]}}